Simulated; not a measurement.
{"material": "amorphous SiO₂/largely crystalline HfO₂ with an oxide layer of Ge, at 3.6×10¹⁴ cations/cm²", "family": "thinner and thicker dipole layers between amorphous silica and largely crystalline hafnia", "design": {"dopant": "Ge", "codopant": null, "share": 50, "cations": 4}, "added_cations_1e14_per_cm2": {"Ge": 3.63}, "method": "Learned potentials made this structure. NEP89 quenched the two films, and PET-MAD relaxed them, and then, with every mass set to 25 u, melted the middle of the stack at 5000 K, held it at 3200 K for 4.5 ps, cooled it to 1400 K in 9 ps and then to 100 K, and relaxed it. r²SCAN at 500 eV (PAW, Γ point, dipole correction) then relaxed it for up to 12 steps, towards 0.12 eV/Å. Atoms tagged 0 stayed where the potentials put them, and those tagged 2 moved as one body. The undoped stacks' and crystalline oxides' values were calculated beforehand in the DFT code, with the same PAW files. A threshold shift is the vacuum step of a blank, which is the same stack with a layer of HfO₂, less this stack's. The blank's layer has as many cations as this one. What HSE06 adds to the blank is taken from a blank with eight. No cell was tested for whether bonds still join the silica to the hafnia.", "check_against_measurements": "At this dose the method failed its check. With La, Al and Y, mean shifts from the blank were 0.165 V off, where predicting no shift gives 0.166, though the three came out in the measured order. From the stack with no layer, which wasn't the check's zero, they were 0.05 V off. The measured values were interpolated or scaled from other doses, and the other elements and quantities are unchecked at this one. No measured shift was compared for Ge.", "limits": "There is no silicon channel, gate metal or fixed charge, and the layer was put at the interface by hand. The potentials have no explicit long-range electrostatics. PET-MAD's energies favour large dipoles more than r²SCAN's do, so it probably exaggerates differences between layers. The slab's free faces can set its gap. The melt's height is fixed by an assumed volume for each oxide, which the added thickness mostly repeats.", "note": "This is one small glass. Its step scatters from glass to glass by 0.6 to 1.2 V, depending on the layer, so only the mean of many is a prediction. A state's shares are as the DFT code divides it among the atoms, and another division would give other shares.", "zero_of_the_shifts": "The blank only adds HfO₂ to HfO₂, which should shift nothing, yet its vacuum step lies 0.21 ± 0.05 V from that of the stack with no layer, for an unknown cause. So the zero of these shifts is unsure by about that much, and those from the blank were mostly more negative than the measured ones.", "threshold_shift_of_all_cells_V": {"mean": 0.013, "standard_error": 0.075, "cells": 125, "mean_from_the_stack_with_no_layer": 0.232}, "r2SCAN": {"vacuum_step_hafnia_less_silica_eV": -0.71, "slab_gap_eV": 4.081, "highest_filled_state_shares": {"O": 0.95, "Si": 0.0, "Hf": 0.05, "Ge": 0.0}, "lowest_empty_state_shares": {"O": 0.6, "Si": 0.03, "Hf": 0.17, "Ge": 0.19}, "threshold_shift_V": -0.41, "largest_force_left_eV_per_angstrom": 0.107, "dopants": {"Ge": {"effective_coordination_number": 4.18, "oxygen_bond_angstrom": 1.764, "share_of_its_oxygens_on_Si": 0.25, "share_of_its_oxygens_on_Hf": 0.69}}, "Si_O_Si_bridges": 44, "oxygens_on_one_Si": 8, "O_O_bonds": 0}, "HSE06_on_that_structure": {"vacuum_step_hafnia_less_silica_eV": -0.749, "slab_gap_eV": 5.135}, "structure_from_the_learned_potentials": {"cell_angstrom": [10.5, 10.5, 28.0], "elements": "O O O O Si O O Si O O O Si O O Si O O Si O O O O O O O O O O Si O Si O Si O O Si O Si O O O O Si O Si O O Si O O Si Si Si O O Si O O O O O Si Si O Si Si O Si Si Si O O O O O O O O O O O Hf Hf O Hf Hf O O O O O O O O O O O O O Hf O Hf O Hf O O O Hf O O O O Hf O O O O O Hf O Hf O Hf Hf Hf Hf Hf Hf Hf Hf O O O Hf Hf O O Hf O O O Hf O Hf Ge Ge O O O O O Ge O O Ge O", "tags": "101111010100111100110011010010011000100010010101010101110000000101001001112111112221212111222121222222121211122211112212112111112122122222221112111111111111", "positions_angstrom": [[1.074, 1.693, 10.258], [8.316, 8.392, 5.608], [4.692, 6.882, 12.446], [1.111, 10.494, 12.338], [0.977, 1.542, 11.881], [9.789, 5.171, 16.443], [6.318, 6.711, 5.43], [6.202, 1.302, 11.605], [1.421, 1.264, 5.683], [7.523, 2.286, 11.677], [6.534, 1.057, 6.108], [5.37, 5.598, 6.121], [3.836, 9.817, 10.236], [4.196, 5.519, 10.032], [8.588, 8.763, 11.649], [2.106, 2.454, 12.525], [9.181, 1.003, 5.75], [1.27, 0.757, 8.98], [6.35, 10.422, 10.724], [9.958, 2.169, 12.302], [0.269, 9.429, 5.884], [5.67, 9.144, 5.916], [8.676, 4.622, 12.345], [3.168, 7.596, 8.879], [2.613, 5.385, 7.724], [6.459, 5.339, 11.28], [7.86, 4.992, 8.286], [8.038, 2.604, 7.466], [4.856, 5.539, 11.542], [3.978, 0.631, 5.884], [2.709, 4.539, 6.34], [8.946, 6.099, 10.265], [2.667, 8.762, 9.869], [3.137, 3.019, 6.637], [5.168, 0.045, 8.182], [8.206, 8.943, 8.508], [1.391, 9.683, 9.432], [0.126, 0.5, 6.267], [1.202, 4.577, 5.748], [2.591, 0.856, 8.053], [1.547, 5.024, 13.644], [9.595, 8.329, 7.93], [6.825, 8.054, 6.191], [7.869, 7.386, 12.203], [2.78, 1.459, 6.552], [4.972, 1.766, 10.568], [8.992, 4.563, 5.946], [7.957, 5.909, 11.568], [10.44, 6.802, 5.956], [5.962, 1.092, 13.23], [10.389, 5.257, 6.428], [1.097, 8.822, 12.225], [3.793, 6.082, 8.565], [10.161, 8.427, 11.662], [9.351, 3.565, 10.039], [5.658, 0.081, 14.581], [3.939, 5.173, 5.452], [8.042, 10.459, 7.943], [7.034, 8.044, 7.82], [0.086, 0.824, 7.879], [4.993, 6.322, 7.522], [9.786, 8.22, 6.314], [7.77, 4.099, 6.936], [8.219, 8.892, 10.083], [9.235, 4.966, 9.155], [5.035, 0.258, 9.781], [6.305, 4.276, 6.278], [5.329, 0.082, 6.559], [8.881, 3.21, 11.551], [7.97, 1.132, 6.831], [10.423, 5.112, 8.063], [2.217, 8.148, 11.287], [4.557, 0.551, 18.728], [9.539, 1.736, 17.034], [5.78, 6.988, 22.516], [10.262, 9.102, 17.1], [8.261, 2.853, 14.929], [7.134, 0.241, 15.288], [6.903, 3.022, 17.943], [4.612, 0.561, 15.669], [8.542, 1.737, 20.754], [1.822, 8.734, 22.143], [4.409, 10.485, 21.043], [4.026, 7.089, 15.299], [9.656, 3.487, 21.043], [5.747, 4.928, 18.391], [5.821, 5.232, 20.56], [3.103, 8.767, 17.616], [4.165, 4.316, 12.375], [9.606, 7.269, 14.822], [8.222, 6.983, 22.569], [2.97, 10.485, 22.567], [3.294, 5.235, 20.755], [4.333, 4.758, 16.914], [0.529, 6.987, 22.515], [3.317, 3.197, 14.87], [5.78, 3.484, 22.518], [0.572, 8.733, 20.558], [2.97, 3.484, 22.571], [1.822, 5.234, 22.143], [8.221, 10.484, 22.567], [7.074, 8.734, 22.144], [1.818, 4.998, 16.709], [1.823, 1.732, 22.143], [9.723, 0.07, 18.97], [0.571, 5.235, 20.556], [7.637, 8.475, 16.859], [1.079, 8.63, 18.529], [1.957, 6.727, 18.728], [3.293, 1.736, 20.754], [8.544, 8.734, 20.754], [8.542, 5.236, 20.753], [8.007, 6.837, 15.979], [9.62, 0.034, 14.977], [10.098, 3.573, 18.796], [1.896, 0.038, 15.707], [8.221, 3.486, 22.57], [5.82, 1.727, 20.561], [3.359, 6.811, 17.156], [0.57, 1.726, 20.559], [0.429, 5.445, 18.413], [1.766, 0.079, 18.624], [7.073, 1.733, 22.145], [8.377, 1.057, 13.926], [3.278, 0.215, 17.149], [8.488, 10.261, 17.138], [0.463, 1.599, 18.464], [0.642, 6.063, 15.087], [4.408, 3.486, 21.047], [8.525, 3.464, 16.76], [2.97, 6.984, 22.568], [5.821, 8.732, 20.56], [1.429, 7.437, 16.238], [9.659, 10.486, 21.041], [7.073, 5.234, 22.145], [3.293, 8.735, 20.753], [0.53, 3.487, 22.512], [4.408, 6.987, 21.044], [5.78, 10.486, 22.516], [0.529, 10.485, 22.515], [4.727, 6.652, 18.673], [0.613, 9.227, 15.27], [9.901, 7.017, 18.876], [9.659, 6.985, 21.041], [5.182, 7.414, 14.063], [2.778, 3.844, 13.336], [7.124, 0.48, 18.299], [7.348, 5.333, 17.209], [4.743, 3.272, 19.01], [6.655, 6.65, 14.591], [2.37, 2.308, 17.417], [3.001, 3.666, 16.514], [5.383, 9.148, 13.909], [8.298, 10.076, 12.528], [5.927, 1.691, 18.727], [1.338, 8.203, 13.682]]}, "structure_after_r2SCAN": {"cell_angstrom": [10.5, 10.5, 28.0], "elements": "O O O O Si O O Si O O O Si O O Si O O Si O O O O O O O O O O Si O Si O Si O O Si O Si O O O O Si O Si O O Si O O Si Si Si O O Si O O O O O Si Si O Si Si O Si Si Si O O O O O O O O O O O Hf Hf O Hf Hf O O O O O O O O O O O O O Hf O Hf O Hf O O O Hf O O O O Hf O O O O O Hf O Hf O Hf Hf Hf Hf Hf Hf Hf Hf O O O Hf Hf O O Hf O O O Hf O Hf Ge Ge O O O O O Ge O O Ge O", "tags": "101111010100111100110011010010011000100010010101010101110000000101001001112111112221212111222121222222121211122211112212112111112122122222221112111111111111", "positions_angstrom": [[1.08, 1.672, 10.262], [8.316, 8.392, 5.608], [4.743, 6.856, 12.338], [1.118, 10.412, 12.312], [1.012, 1.474, 11.879], [9.924, 5.129, 16.259], [6.318, 6.711, 5.43], [6.246, 1.279, 11.549], [1.421, 1.264, 5.683], [7.582, 2.241, 11.621], [6.534, 1.057, 6.108], [5.37, 5.598, 6.121], [3.806, 9.845, 10.228], [4.206, 5.486, 9.998], [8.602, 8.716, 11.634], [2.187, 2.333, 12.501], [9.181, 1.003, 5.75], [1.27, 0.757, 8.98], [6.346, 10.383, 10.687], [10.009, 2.15, 12.277], [0.269, 9.429, 5.884], [5.67, 9.144, 5.916], [8.699, 4.59, 12.324], [3.201, 7.611, 8.843], [2.613, 5.385, 7.724], [6.5, 5.282, 11.213], [7.86, 4.992, 8.286], [8.038, 2.604, 7.466], [4.902, 5.491, 11.482], [3.978, 0.631, 5.884], [2.709, 4.539, 6.34], [8.972, 6.093, 10.265], [2.669, 8.763, 9.829], [3.137, 3.019, 6.637], [5.168, 0.045, 8.182], [8.206, 8.943, 8.508], [1.384, 9.674, 9.402], [0.126, 0.5, 6.267], [1.202, 4.577, 5.748], [2.591, 0.856, 8.053], [1.599, 4.932, 13.498], [9.595, 8.329, 7.93], [6.825, 8.054, 6.191], [7.86, 7.353, 12.184], [2.78, 1.459, 6.552], [5.016, 1.769, 10.527], [8.992, 4.563, 5.946], [7.973, 5.876, 11.554], [10.44, 6.802, 5.956], [6.001, 1.069, 13.158], [10.389, 5.257, 6.428], [1.12, 8.733, 12.181], [3.793, 6.082, 8.565], [10.168, 8.347, 11.662], [9.381, 3.557, 10.016], [5.718, 0.052, 14.5], [3.939, 5.173, 5.452], [8.042, 10.459, 7.943], [7.034, 8.044, 7.82], [0.086, 0.824, 7.879], [4.993, 6.322, 7.522], [9.786, 8.22, 6.314], [7.77, 4.099, 6.936], [8.23, 8.863, 10.073], [9.235, 4.966, 9.155], [5.028, 0.255, 9.773], [6.305, 4.276, 6.278], [5.329, 0.082, 6.559], [8.926, 3.187, 11.526], [7.97, 1.132, 6.831], [10.423, 5.112, 8.063], [2.223, 8.087, 11.215], [4.647, 0.477, 18.571], [9.631, 1.672, 16.843], [5.89, 6.92, 22.322], [10.34, 9.088, 16.95], [8.325, 2.838, 14.81], [7.205, 0.193, 15.179], [7.042, 2.982, 17.82], [4.697, 0.6, 15.573], [8.652, 1.668, 20.56], [1.932, 8.665, 21.949], [4.519, 10.416, 20.849], [3.968, 6.999, 15.103], [9.766, 3.418, 20.849], [5.879, 4.862, 18.228], [5.931, 5.163, 20.366], [3.224, 8.7, 17.45], [4.24, 4.251, 12.298], [9.677, 7.23, 14.669], [8.332, 6.914, 22.375], [3.08, 10.416, 22.373], [3.403, 5.167, 20.561], [4.468, 4.704, 16.75], [0.639, 6.918, 22.321], [3.432, 3.132, 14.751], [5.89, 3.416, 22.324], [0.682, 8.664, 20.364], [3.08, 3.416, 22.376], [1.932, 5.166, 21.948], [8.331, 10.415, 22.373], [7.184, 8.665, 21.95], [1.957, 4.966, 16.536], [1.932, 1.664, 21.949], [9.779, 0.047, 18.792], [0.68, 5.167, 20.362], [7.738, 8.416, 16.694], [1.192, 8.531, 18.331], [2.094, 6.643, 18.594], [3.403, 1.667, 20.56], [8.654, 8.665, 20.56], [8.652, 5.167, 20.559], [8.098, 6.779, 15.833], [9.698, 0.009, 14.818], [10.177, 3.518, 18.585], [1.991, -0.013, 15.56], [8.331, 3.418, 22.376], [5.93, 1.658, 20.367], [3.473, 6.741, 17.034], [0.68, 1.657, 20.365], [0.547, 5.386, 18.218], [1.83, -0.002, 18.439], [7.183, 1.664, 21.951], [8.425, 1.054, 13.839], [3.363, 0.146, 17.026], [8.563, 10.214, 16.998], [0.545, 1.537, 18.276], [0.761, 6.081, 14.919], [4.517, 3.417, 20.853], [8.656, 3.435, 16.636], [3.08, 6.916, 22.374], [5.931, 8.664, 20.366], [1.453, 7.402, 16.2], [9.769, 10.417, 20.847], [7.183, 5.166, 21.951], [3.403, 8.666, 20.559], [0.64, 3.418, 22.318], [4.518, 6.918, 20.85], [5.89, 10.417, 22.322], [0.639, 10.416, 22.321], [4.866, 6.595, 18.496], [0.672, 9.212, 15.148], [10.024, 6.955, 18.671], [9.769, 6.917, 20.847], [5.203, 7.373, 13.966], [2.85, 3.771, 13.243], [7.182, 0.428, 18.12], [7.493, 5.285, 17.083], [4.841, 3.198, 18.801], [6.663, 6.606, 14.517], [2.452, 2.27, 17.276], [3.124, 3.618, 16.384], [5.4, 9.115, 13.855], [8.316, 10.06, 12.449], [6.007, 1.647, 18.544], [1.41, 8.076, 13.617]]}, "run_times": ["melt and quench of 2 cells with the learned potential PET-MAD, 64 runs (156 atoms): 2,518 to 5,607 s each on 4 vCPUs (AMD EPYC, Intel Xeon).", "r²SCAN relaxation, 128 runs (156 atoms): 89 to 1,239 s each on 16 vCPUs (AMD EPYC, Intel Xeon).", "HSE06 single point, 3 runs (156 atoms): 444 to 1,556 s each on 16 vCPUs (AMD EPYC, Intel Xeon)."]}